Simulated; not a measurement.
{"formula": "Mg4V2O9", "space_group": "P-3c1", "property": "Seebeck coefficient against doping and temperature", "of": {"carriers": "holes"}, "method": {"name": "Boltzmann equation at a constant relaxation time, on HSE06's bands with spin–orbit coupling, as our own script fitted them to its levels and r²SCAN's", "program": "The DFT code and BoltzTraP2 26.3.1", "known_error": "In our only tests with gaps over 1 eV in r²SCAN, on three oxides and TiCoSb, whose gaps reach 2.2 eV, it fell short of all 14 measured coefficients, typically by a third. Our checks add no k-points between the lines that a note describes, so a value can occasionally be off by several times what they show, above all where many bands cross near an edge, as in a supercell."}, "notes": ["Each mass is that of one parabolic band with as many holes and the same conductivity or Seebeck coefficient.", "While one sign of carrier conducts, the coefficient depends on how the relaxation time changes with energy, and not on its length. The second set of values has scattering in proportion to the density of states, which in doped crystals missed measurements by more, nearly always falling short, and sometimes had the wrong sign.", "Doping only moves the Fermi level in the static crystal's bands, which is crude at 10²¹ per cm³. Phonon drag and polarons are left out, and whether the crystal can be so doped or so heated isn't calculated.", "The remaining notes are on the crystal's structure and ground state.", "In our tests on thirteen oxides of pentavalent V, the gap in r²SCAN was from 13% narrower than the measured one to 30% wider, and more often wider."], "caution": "Some of these results are doubtful; see the notes after them.", "values": {"net_doping_per_cm3": [1e+18, 1e+19, 1e+20, 1e+21], "seebeck_coefficient_microvolt_per_K": {"300 K": [671, 473, 283, 118], "600 K": [768, 570, 372, 183], "900 K": [811, 613, 415, 220]}, "seebeck_coefficient_with_scattering_by_density_of_states_microvolt_per_K": {"300 K": [573, 376, 197, 69], "600 K": [703, 505, 310, 139], "900 K": [778, 580, 384, 200]}, "seebeck_coefficient_by_axis_microvolt_per_K": {"a": {"300 K": [674, 476, 286, 119], "600 K": [769, 571, 374, 184], "900 K": [812, 613, 415, 220]}, "c": {"300 K": [606, 408, 216, 70], "600 K": [719, 520, 325, 152], "900 K": [797, 599, 402, 219]}}, "conductivity_over_relaxation_time_1e18_per_ohm_m_s": {"300 K": [0.012, 0.12, 1.2, 11], "600 K": [0.0095, 0.095, 0.94, 8.5], "900 K": [0.0072, 0.071, 0.71, 6.5]}, "conductivity_over_relaxation_time_by_axis_1e18_per_ohm_m_s": {"a": {"300 K": [0.017, 0.17, 1.7, 16], "600 K": [0.014, 0.14, 1.4, 13], "900 K": [0.01, 0.1, 1.0, 9.6]}, "c": {"300 K": [0.0016, 0.016, 0.14, 0.72], "600 K": [0.00078, 0.0078, 0.075, 0.56], "900 K": [0.0005, 0.005, 0.049, 0.42]}}, "fermi_level_below_the_valence_band_top_eV": {"300 K": [-0.13, -0.07, 0.0, 0.09], "600 K": [-0.33, -0.21, -0.09, 0.05], "900 K": [-0.56, -0.38, -0.2, -0.01]}, "conductivity_mass_in_electron_masses": {"300 K": [2.4, 2.4, 2.4, 2.6], "600 K": [3.0, 3.0, 3.0, 3.3], "900 K": [3.9, 3.9, 4.0, 4.3]}, "seebeck_mass_in_electron_masses": {"300 K": [3.9, 4.0, 4.1, 4.4], "600 K": [4.2, 4.2, 4.2, 4.1], "900 K": [3.9, 3.9, 3.9, 3.8]}, "highest_power_factor_over_relaxation_time_1e10_W_per_m_K2_s": {"300 K": 16, "600 K": 29, "900 K": 32}, "doping_at_that_power_factor_per_cm3": {"300 K": 8e+20, "600 K": 1e+21, "900 K": 1e+21}, "seebeck_coefficient_at_that_power_factor_microvolt_per_K": {"300 K": 135, "600 K": 183, "900 K": 220}, "gap_of_these_bands_eV": 3.49}, "structure": {"cell": {"a": 5.027, "c": 13.582}, "sites": [["Mg", "4d", "1/3", "2/3", 0.0201], ["Mg", "4d", "1/3", "2/3", 0.3073], ["V", "4c", 0, 0, 0.1448], ["O", "6f", 0.2824, 0, 0.25], ["O", "12g", 0.0303, 0.3304, 0.9133]], "relaxed_in": "r²SCAN", "starting_structure": "a calculated one from the Alexandria database"}, "ground_state": {"method": "r²SCAN", "program": "dft", "energy_above_hull_meV_per_atom": 70, "magnetic_order": "none"}, "notes_on_the_results": {"notes": ["The bands are r²SCAN's, corrected by a fit to HSE06's own levels at 37 k-points. Near the edges the fit misses a point that is left out of it by about 3 meV, on average.", "The bands have a gap of 3.49 eV, against a gap of 2.31 eV in r²SCAN with spin–orbit coupling.", "The sums count the calculated bands' states within 1.2 eV of the band edges, with BoltzTraP2's limit on the Fermi function's argument (fd._FD_XMAX) set to 60. For the second set, our script finds the mean squared velocity at each energy in bins of 0.005 meV, on up to eight randomly shifted k-meshes.", "BoltzTraP2 interpolated the bands from 597 k-points that symmetry leaves distinct, and misses further points near the edges by about 1 meV. The crystal's lattice planes lie up to 13.6 Å apart, so each k-point near a band edge was put on a line of 16 across the zone, at right angles to those planes. As a check, the sums were repeated with lines of half as many, and with a Fourier series that is smoother from one line to the next, each time with other random shifts. That changes the given tables of Seebeck coefficients and conductivities by 4% or less, with a coefficient's size taken as at least 86 μV/K and at most 500.", "The values without an axis are for grains of all orientations side by side. It can conduct under 5% as well along c as it does at best, so the coefficient there is of little use.", "The highest power factor is sought among the dopings of 10¹⁷ to 10²¹ per cm³ that give the coefficient the carriers' own sign, and leave the Fermi level within 0.5 eV of the gap. At 600 and 900 K it is still rising at one of those limits."]}, "run_times": {"this_property": ["r²SCAN+SOC single point with band energies, 6 runs (30 atoms, 36 k-points): from 10 s (bands at 4 k-points) to 49 s (bands at 62 k-points) on 16 vCPUs, summing to 2.0 min.", "Gaussian-process model of a hybrid's correction to the bands, 3 runs: 1 to 2 s each on 4 vCPUs (AMD EPYC), summing to 5 s.", "HSE06+SOC single point with band energies, 5 runs (30 atoms, 36 k-points, bands at 6 k-points, light settings): 2.4 to 3.2 min each on 32 vCPUs (AMD EPYC), summing to 14 min.", "r²SCAN+SOC single point with band energies, 9 runs (30 atoms, 36 k-points): from 30 s to 5.4 min (both of those: bands at 60 k-points) on 16 vCPUs (Intel Xeon), summing to 14 min.", "BoltzTraP2, band interpolation and Boltzmann transport, 3 runs (30 atoms, 28 bands): from 70 s (305 irreducible k-points) to 82 s (597 irreducible k-points) on 4 vCPUs (Intel Xeon), summing to 3.8 min.", "Together these used 12 vCPU-hours."]}}